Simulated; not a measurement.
{"formula": "V5Ga", "space_group": "Cmmm", "property": "magnetic moments under pressure", "method": {"name": "r²SCAN, from cells of slightly less and more volume with the shape and atoms relaxed, at 0 K", "program": "dft", "known_error": "In our tests of r²SCAN on three strongly magnetic metals, the net moment's fall with pressure was within 12% of the measured one in two of them, but three times too small in YFe₂, and in 29 crystals whose d ln m/d ln V was 1 or more, another meta-GGA found no magnetic order in half, and typically differed by a factor of two in the rest."}, "notes": ["r²SCAN can give V, Cr or Mn moments that are too large, or that the real metal lacks, and may then make it far too soft. In one test, on ten metals in which a third or more of the atoms were of those elements and had at least 1 μB, three bulk moduli were 24 to 43% below the measured ones, and the rest within 18%.", "The remaining notes are on the crystal's structure and ground state.", "r²SCAN can give a metal moments that are too large, or that the real one lacks, and can choose the wrong order."], "values": {"log_moment_slope_with_log_volume": 4.28, "hydrostatic_bulk_modulus_GPa": 144}, "structure": {"cell": {"a": 4.26, "b": 12.501, "c": 3.088}, "sites": [["V", "2a", 0, 0, 0], ["V", "4i", 0, 0.3246, 0], ["V", "4j", 0, 0.1624, 0.5], ["Ga", "2c", 0.5, 0, 0.5]], "relaxed_in": "r²SCAN", "starting_structure": "a calculated one from the Alexandria database"}, "ground_state": {"method": "r²SCAN", "program": "dft", "energy_above_hull_meV_per_atom": 25, "magnetic_order": "antiferromagnetic"}, "notes_on_the_results": {"notes": ["With 2% less and more volume (steps of 0.02 in ln V), and the shape and atoms relaxed, in the same magnetic order, the pressure changes by +2.97 and −2.78 GPa, which is a bulk modulus of 144 GPa. Each 1% of volume changes a by 0.32%, b by 0.40% and c by 0.28%.", "The integral of the spin density's size, which is 0.84 μB per atom, changes by −9.08% when squeezed and by +8.03% when stretched, so d ln m/d ln V is 4.28."]}, "run_times": {"this_property": ["r²SCAN relaxation in a fixed cell, 6 runs (12 atoms, 540 k-points, spin-polarised): from 24 s (2 steps) to 46 s (3 steps) on 16 vCPUs (AMD EPYC), summing to 3.7 min."]}}